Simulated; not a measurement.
{"material": "amorphous Ga₁O₀.₉₁N₀.₃₉ on GaN", "family": "amorphous insulators on GaN and silicon carbide", "design": {"channel": "GaN", "host": "Ga", "guest": null, "share": 0.2, "nitrogen": 0.3}, "what": "one periodic stack of amorphous Ga₁O₀.₉₁N₀.₃₉ and GaN(0001), with two interfaces", "formula": "Ga180H18N146O60", "method": "Quenched from the melt with the learned potential PET-MAD, and partly relaxed in r²SCAN with the channel's inner planes held. The barriers use this stack's line-up, HSE06 edges for the channel, and dielectric-dependent PBE0 edges for the vibrating glass. The channel is two mirrored halves, whose backs are capped with hydrogen and face each other across a gap.", "check_against_measurements": {"summary": "Barriers for holes were compared with 18 photoemission values from three groups, mostly of simple oxides on GaN. A change of insulator within one group's values was 0.63 eV off, against 1.03 eV for predicting no change, but among the metal oxides alone it was hardly better than predicting no change. Barriers for electrons failed the same check (1.6 eV off, no better than no change), and oxynitrides, the interface's own dipole and the other properties are unchecked.", "properties": {"barrier for holes": {"bar": "missed, with an error in a change of 0.63 eV, where 0.5 was allowed and predicting no change gives 1.03", "least_change_taken_as_resolved": "0.65 eV"}}, "failed": {"barrier for electrons": "an error in a change of 1.63 eV, against a bar of 0.50 and 1.60 for predicting no change"}}, "known_limit": "Against 12 measured cases on GaN and SiC, ten of this method's conduction edges were within about 0.8 eV, as often high as low. MgO's was about 3 eV too low, and that of an oxide of Al and Ti 1.5 eV too high. So a change in the barrier for electrons between insulators was no better than predicting none.", "caveats": ["By our own rule, a cell is partly crystallised if its cations' strongest Bragg peak is over half a perfect crystal's. Glassy ones have 0.15 to 0.4 of it, and some lie between.", "The hybrid's gaps of these glasses can miss those of real films by about 2 eV either way. Silica's is 9.9 eV against a measured 8.9 (Afanas'ev and Stesmans, 2000), and MgO's barriers on GaN are 2.3 eV for holes and 0.1 for electrons, against a measured 1.2 and 2.8 (Supardan and colleagues, 2019)."], "against_photoemission": "This very pair wasn't compared. In the check's Ga₂O₃ on GaN, the insulator's conduction edge over the channel's valence edge is 0.38 eV below one group's measured value, and the barrier for holes is within 0.1 eV of one group's measured value. Nitrogen moves the valence edge, and this design may miss by another amount.", "quench_ps": 14.1, "partly_crystallised": false, "strongest_bragg_peak_of_the_cations": 0.195, "barriers_ev": {"electrons": 0.132, "holes": 0.045}, "r2scan_gap_at_one_k_point_ev": 1.504, "largest_force_left_ev_angstrom": 0.056, "structure_from_learned_potential": {"lattice_angstrom": [[9.567, 5.524, 0.0], [-9.567, 5.524, 0.0], [0.0, 0.0, 48.443]], "sites_fractional": [["Ga", 0.0078, 0.5025, 0.5776], ["Ga", 0.1724, 0.8385, 0.5767], ["Ga", 0.0019, 0.9934, 0.5811], ["Ga", 0.1691, 0.3313, 0.5779], ["Ga", 0.335, 0.6659, 0.5778], ["Ga", 0.3373, 0.1701, 0.5794], ["Ga", 0.5043, 0.5026, 0.5808], ["Ga", 0.6683, 0.8363, 0.5796], ["Ga", 0.5031, 0.002, 0.5781], ["Ga", 0.6769, 0.3323, 0.5789], ["Ga", 0.8361, 0.6625, 0.5766], ["Ga", 0.8394, 0.1618, 0.5797], ["N", 0.1725, 0.6713, 0.5647], ["N", 0.3386, 0.0055, 0.5653], ["N", 0.1661, 0.1616, 0.5664], ["N", 0.3372, 0.4987, 0.5659], ["N", 0.5021, 0.8346, 0.5657], ["N", 0.508, 0.3368, 0.5673], ["N", 0.6689, 0.6683, 0.5667], ["N", 0.8382, 0.9961, 0.5663], ["N", 0.6734, 0.1644, 0.5656], ["N", 0.8385, 0.4982, 0.5645], ["N", 0.002, 0.8316, 0.5655], ["N", 0.0024, 0.3309, 0.5655], ["Ga", 0.1673, 0.6671, 0.5249], ["Ga", 0.3344, 0.0012, 0.5251], ["Ga", 0.166, 0.1652, 0.5259], ["Ga", 0.3341, 0.4997, 0.5255], ["Ga", 0.5005, 0.8338, 0.5255], ["Ga", 0.5013, 0.3341, 0.5263], ["Ga", 0.6662, 0.6668, 0.5259], ["Ga", 0.8342, 0.9996, 0.5259], ["Ga", 0.668, 0.1665, 0.5255], ["Ga", 0.8338, 0.4992, 0.5249], ["Ga", 0.0002, 0.8338, 0.5252], ["Ga", 0.9998, 0.3325, 0.5254], ["N", 0.0, 0.5, 0.5124], ["N", 0.1667, 0.8333, 0.5124], ["N", 0.0, 0.0, 0.5124], ["N", 0.1667, 0.3333, 0.5124], ["N", 0.3333, 0.6667, 0.5124], ["N", 0.3333, 0.1667, 0.5124], ["N", 0.5, 0.5, 0.5124], ["N", 0.6667, 0.8333, 0.5124], ["N", 0.5, 0.0, 0.5124], ["N", 0.6667, 0.3333, 0.5124], ["N", 0.8333, 0.6667, 0.5124], ["N", 0.8333, 0.1667, 0.5124], ["Ga", 0.0, 0.5, 0.472], ["Ga", 0.1667, 0.8333, 0.472], ["Ga", 0.0, 0.0, 0.472], ["Ga", 0.1667, 0.3333, 0.472], ["Ga", 0.3333, 0.6667, 0.472], ["Ga", 0.3333, 0.1667, 0.472], ["Ga", 0.5, 0.5, 0.472], ["Ga", 0.6667, 0.8333, 0.472], ["Ga", 0.5, 0.0, 0.472], ["Ga", 0.6667, 0.3333, 0.472], ["Ga", 0.8333, 0.6667, 0.472], ["Ga", 0.8333, 0.1667, 0.472], ["N", 0.1667, 0.6667, 0.4587], ["N", 0.3333, 1.0, 0.4587], ["N", 0.1667, 0.1667, 0.4587], ["N", 0.3333, 0.5, 0.4587], ["N", 0.5, 0.8333, 0.4587], ["N", 0.5, 0.3333, 0.4587], ["N", 0.6667, 0.6667, 0.4587], ["N", 0.8333, 1.0, 0.4587], ["N", 0.6667, 0.1667, 0.4587], ["N", 0.8333, 0.5, 0.4587], ["N", 0.0, 0.8333, 0.4587], ["N", 1.0, 0.3333, 0.4587], ["Ga", 0.1667, 0.6667, 0.4183], ["Ga", 0.3333, 1.0, 0.4183], ["Ga", 0.1667, 0.1667, 0.4183], ["Ga", 0.3333, 0.5, 0.4183], ["Ga", 0.5, 0.8333, 0.4183], ["Ga", 0.5, 0.3333, 0.4183], ["Ga", 0.6667, 0.6667, 0.4183], ["Ga", 0.8333, 1.0, 0.4183], ["Ga", 0.6667, 0.1667, 0.4183], ["Ga", 0.8333, 0.5, 0.4183], ["Ga", 0.0, 0.8333, 0.4183], ["Ga", 1.0, 0.3333, 0.4183], ["N", 0.0, 0.5, 0.4051], ["N", 0.1667, 0.8333, 0.4051], ["N", 0.0, 0.0, 0.4051], ["N", 0.1667, 0.3333, 0.4051], ["N", 0.3333, 0.6667, 0.4051], ["N", 0.3333, 0.1667, 0.4051], ["N", 0.5, 0.5, 0.4051], ["N", 0.6667, 0.8333, 0.4051], ["N", 0.5, 0.0, 0.4051], ["N", 0.6667, 0.3333, 0.4051], ["N", 0.8333, 0.6667, 0.4051], ["N", 0.8333, 0.1667, 0.4051], ["Ga", 0.0, 0.5, 0.3647], ["Ga", 0.1667, 0.8333, 0.3647], ["Ga", 0.0, 0.0, 0.3647], ["Ga", 0.1667, 0.3333, 0.3647], ["Ga", 0.3333, 0.6667, 0.3647], ["Ga", 0.3333, 0.1667, 0.3647], ["Ga", 0.5, 0.5, 0.3647], ["Ga", 0.6667, 0.8333, 0.3647], ["Ga", 0.5, 0.0, 0.3647], ["Ga", 0.6667, 0.3333, 0.3647], ["Ga", 0.8333, 0.6667, 0.3647], ["Ga", 0.8333, 0.1667, 0.3647], ["N", 0.1667, 0.6667, 0.3515], ["N", 0.3333, 1.0, 0.3515], ["N", 0.1667, 0.1667, 0.3515], ["N", 0.3333, 0.5, 0.3515], ["N", 0.5, 0.8333, 0.3515], ["N", 0.5, 0.3333, 0.3515], ["N", 0.6667, 0.6667, 0.3515], ["N", 0.8333, 1.0, 0.3515], ["N", 0.6667, 0.1667, 0.3515], ["N", 0.8333, 0.5, 0.3515], ["N", 0.0, 0.8333, 0.3515], ["N", 1.0, 0.3333, 0.3515], ["H", 0.3333, 1.0, 0.3305], ["H", 0.1667, 0.1667, 0.3305], ["H", 0.3333, 0.5, 0.3305], ["H", 0.5, 0.8333, 0.3305], ["H", 0.6667, 0.6667, 0.3305], ["H", 0.6667, 0.1667, 0.3305], ["H", 0.8333, 0.5, 0.3305], ["H", 0.0, 0.8333, 0.3305], ["H", 1.0, 0.3333, 0.3305], ["Ga", 0.9921, 0.4975, 0.9979], ["Ga", 0.1586, 0.8316, 0.0028], ["Ga", 0.9896, 0.997, 0.0029], ["Ga", 0.1639, 0.3323, 0.0016], ["Ga", 0.3259, 0.662, 0.9999], ["Ga", 0.3254, 0.1621, 0.0026], ["Ga", 0.4933, 0.4958, 0.9969], ["Ga", 0.661, 0.8302, 0.9985], ["Ga", 0.4938, 0.9916, 0.9981], ["Ga", 0.6586, 0.3285, 0.0004], ["Ga", 0.8265, 0.6604, 0.9989], ["Ga", 0.8335, 0.1699, 0.9995], ["N", 0.1598, 0.6631, 0.0129], ["N", 0.3307, 0.9972, 0.0139], ["N", 0.1593, 0.1635, 0.0145], ["N", 0.3331, 0.4998, 0.013], ["N", 0.4945, 0.827, 0.013], ["N", 0.4931, 0.332, 0.013], ["N", 0.6599, 0.6619, 0.0116], ["N", 0.8233, 0.9983, 0.0134], ["N", 0.661, 0.1615, 0.0118], ["N", 0.8264, 0.496, 0.0131], ["N", 0.9895, 0.828, 0.0138], ["N", 0.9971, 0.3344, 0.0136], ["Ga", 0.1657, 0.6652, 0.0534], ["Ga", 0.3341, 0.9997, 0.0539], ["Ga", 0.1659, 0.1667, 0.0544], ["Ga", 0.3346, 0.5007, 0.0534], ["Ga", 0.4997, 0.8326, 0.0531], ["Ga", 0.4998, 0.3345, 0.0534], ["Ga", 0.6656, 0.666, 0.0526], ["Ga", 0.8311, 0.9998, 0.0537], ["Ga", 0.6659, 0.1656, 0.0529], ["Ga", 0.8332, 0.4999, 0.0532], ["Ga", 0.998, 0.8319, 0.0541], ["Ga", 0.9994, 0.3338, 0.0535], ["N", 0.0, 0.5, 0.0668], ["N", 0.1667, 0.8333, 0.0668], ["N", 0.0, 0.0, 0.0668], ["N", 0.1667, 0.3333, 0.0668], ["N", 0.3333, 0.6667, 0.0668], ["N", 0.3333, 0.1667, 0.0668], ["N", 0.5, 0.5, 0.0668], ["N", 0.6667, 0.8333, 0.0668], ["N", 0.5, 0.0, 0.0668], ["N", 0.6667, 0.3333, 0.0668], ["N", 0.8333, 0.6667, 0.0668], ["N", 0.8333, 0.1667, 0.0668], ["Ga", 0.0, 0.5, 0.1072], ["Ga", 0.1667, 0.8333, 0.1072], ["Ga", 0.0, 0.0, 0.1072], ["Ga", 0.1667, 0.3333, 0.1072], ["Ga", 0.3333, 0.6667, 0.1072], ["Ga", 0.3333, 0.1667, 0.1072], ["Ga", 0.5, 0.5, 0.1072], ["Ga", 0.6667, 0.8333, 0.1072], ["Ga", 0.5, 0.0, 0.1072], ["Ga", 0.6667, 0.3333, 0.1072], ["Ga", 0.8333, 0.6667, 0.1072], ["Ga", 0.8333, 0.1667, 0.1072], ["N", 0.1667, 0.6667, 0.1204], ["N", 0.3333, 1.0, 0.1204], ["N", 0.1667, 0.1667, 0.1204], ["N", 0.3333, 0.5, 0.1204], ["N", 0.5, 0.8333, 0.1204], ["N", 0.5, 0.3333, 0.1204], ["N", 0.6667, 0.6667, 0.1204], ["N", 0.8333, 1.0, 0.1204], ["N", 0.6667, 0.1667, 0.1204], ["N", 0.8333, 0.5, 0.1204], ["N", 0.0, 0.8333, 0.1204], ["N", 1.0, 0.3333, 0.1204], ["Ga", 0.1667, 0.6667, 0.1608], ["Ga", 0.3333, 1.0, 0.1608], ["Ga", 0.1667, 0.1667, 0.1608], ["Ga", 0.3333, 0.5, 0.1608], ["Ga", 0.5, 0.8333, 0.1608], ["Ga", 0.5, 0.3333, 0.1608], ["Ga", 0.6667, 0.6667, 0.1608], ["Ga", 0.8333, 1.0, 0.1608], ["Ga", 0.6667, 0.1667, 0.1608], ["Ga", 0.8333, 0.5, 0.1608], ["Ga", 0.0, 0.8333, 0.1608], ["Ga", 1.0, 0.3333, 0.1608], ["N", 0.0, 0.5, 0.1741], ["N", 0.1667, 0.8333, 0.1741], ["N", 0.0, 0.0, 0.1741], ["N", 0.1667, 0.3333, 0.1741], ["N", 0.3333, 0.6667, 0.1741], ["N", 0.3333, 0.1667, 0.1741], ["N", 0.5, 0.5, 0.1741], ["N", 0.6667, 0.8333, 0.1741], ["N", 0.5, 0.0, 0.1741], ["N", 0.6667, 0.3333, 0.1741], ["N", 0.8333, 0.6667, 0.1741], ["N", 0.8333, 0.1667, 0.1741], ["Ga", 0.0, 0.5, 0.2144], ["Ga", 0.1667, 0.8333, 0.2144], ["Ga", 0.0, 0.0, 0.2144], ["Ga", 0.1667, 0.3333, 0.2144], ["Ga", 0.3333, 0.6667, 0.2144], ["Ga", 0.3333, 0.1667, 0.2144], ["Ga", 0.5, 0.5, 0.2144], ["Ga", 0.6667, 0.8333, 0.2144], ["Ga", 0.5, 0.0, 0.2144], ["Ga", 0.6667, 0.3333, 0.2144], ["Ga", 0.8333, 0.6667, 0.2144], ["Ga", 0.8333, 0.1667, 0.2144], ["N", 0.1667, 0.6667, 0.2277], ["N", 0.3333, 1.0, 0.2277], ["N", 0.1667, 0.1667, 0.2277], ["N", 0.3333, 0.5, 0.2277], ["N", 0.5, 0.8333, 0.2277], ["N", 0.5, 0.3333, 0.2277], ["N", 0.6667, 0.6667, 0.2277], ["N", 0.8333, 1.0, 0.2277], ["N", 0.6667, 0.1667, 0.2277], ["N", 0.8333, 0.5, 0.2277], ["N", 0.0, 0.8333, 0.2277], ["N", 1.0, 0.3333, 0.2277], ["H", 0.3333, 1.0, 0.2487], ["H", 0.1667, 0.1667, 0.2487], ["H", 0.3333, 0.5, 0.2487], ["H", 0.5, 0.8333, 0.2487], ["H", 0.6667, 0.6667, 0.2487], ["H", 0.6667, 0.1667, 0.2487], ["H", 0.8333, 0.5, 0.2487], ["H", 0.0, 0.8333, 0.2487], ["H", 1.0, 0.3333, 0.2487], ["O", 0.6847, 0.441, 0.8121], ["O", 0.9031, 0.2205, 0.8692], ["N", 0.9268, 0.0864, 0.6755], ["O", 0.1482, 0.8452, 0.9644], ["Ga", 0.6756, 0.7238, 0.691], ["O", 0.6372, 0.3265, 0.962], ["N", 0.8482, 0.1495, 0.6199], ["N", 0.9715, 0.4851, 0.9592], ["N", 0.2803, 0.0135, 0.8576], ["O", 0.113, 0.1163, 0.7173], ["O", 0.7231, 0.3305, 0.6161], ["Ga", 0.0584, 0.397, 0.7881], ["Ga", 0.8172, 0.8439, 0.8404], ["N", 0.0816, 0.5249, 0.759], ["O", 0.8823, 0.2585, 0.77], ["Ga", 0.836, 0.9722, 0.6401], ["O", 0.2022, 0.4579, 0.857], ["Ga", 0.0258, 0.0925, 0.7915], ["O", 0.7324, 0.7399, 0.9079], ["Ga", 0.0192, 0.502, 0.6913], ["N", 0.8936, 0.0542, 0.9076], ["O", 0.7571, 0.4416, 0.909], ["O", 0.5816, 0.0856, 0.7578], ["Ga", 0.2812, 0.0223, 0.8974], ["Ga", 0.9244, 0.8975, 0.9027], ["Ga", 0.257, 0.5735, 0.889], ["Ga", 0.4692, 0.3027, 0.9455], ["Ga", 0.7944, 0.8005, 0.756], ["Ga", 0.872, 0.4873, 0.6368], ["Ga", 0.5523, 0.2338, 0.745], ["O", 0.7746, 0.0694, 0.7229], ["N", 0.0636, 0.2574, 0.8107], ["Ga", 0.072, 0.8788, 0.7963], ["Ga", 0.5807, 0.7113, 0.8826], ["O", 0.3249, 0.8892, 0.9129], ["O", 0.1825, 0.8569, 0.6152], ["Ga", 0.2373, 0.5857, 0.7352], ["Ga", 0.9049, 0.0086, 0.7163], ["N", 0.1144, 0.9847, 0.9131], ["O", 0.6681, 0.1275, 0.669], ["Ga", 0.1765, 0.6922, 0.6322], ["Ga", 0.7099, 0.4555, 0.6977], ["O", 0.3348, 0.6724, 0.6161], ["O", 0.3634, 0.5197, 0.729], ["O", 0.5982, 0.5303, 0.7071], ["O", 0.721, 0.4721, 0.6598], ["O", 0.6188, 0.1376, 0.8742], ["Ga", 0.5032, 0.0523, 0.9275], ["O", 0.9295, 0.3739, 0.6618], ["Ga", 0.2671, 0.8483, 0.8422], ["O", 0.6124, 0.2673, 0.7085], ["Ga", 0.7513, 0.605, 0.7943], ["O", 0.9841, 0.9962, 0.9647], ["Ga", 0.832, 0.1854, 0.6906], ["Ga", 0.5067, 0.4911, 0.7427], ["Ga", 0.3314, 0.333, 0.6343], ["N", 0.496, 0.5145, 0.6215], ["O", 0.1765, 0.3599, 0.9642], ["Ga", 0.1202, 0.1919, 0.6826], ["O", 0.9078, 0.7464, 0.7762], ["O", 0.9472, 0.8558, 0.8674], ["Ga", 0.809, 0.4702, 0.9448], ["O", 0.1502, 0.1912, 0.8651], ["Ga", 0.3682, 0.2288, 0.7929], ["Ga", 0.6212, 0.2958, 0.8909], ["Ga", 0.3762, 0.7734, 0.6833], ["O", 0.6266, 0.9929, 0.9164], ["O", 0.7256, 0.3688, 0.7621], ["Ga", 0.0261, 0.3625, 0.9463], ["Ga", 0.6682, 0.6622, 0.9434], ["Ga", 0.4863, 0.1243, 0.8454], ["N", 0.2782, 0.343, 0.6706], ["Ga", 0.5643, 0.47, 0.8398], ["O", 0.2367, 0.5696, 0.8041], ["O", 0.0149, 0.6707, 0.6553], ["N", 0.6766, 0.8316, 0.9584], ["Ga", 0.3413, 0.0076, 0.6353], ["Ga", 0.4925, 0.6902, 0.634], ["Ga", 0.2495, 0.1304, 0.7422], ["Ga", 0.6843, 0.1576, 0.6313], ["N", 0.0347, 0.5099, 0.6162], ["O", 0.6717, 0.9271, 0.7889], ["Ga", 0.1385, 0.5578, 0.8361], ["Ga", 0.95, 0.7864, 0.6407], ["O", 0.4718, 0.9288, 0.7051], ["Ga", 0.1435, 0.0068, 0.9499], ["Ga", 0.7535, 0.0702, 0.7623], ["Ga", 0.0106, 0.3327, 0.6298], ["Ga", 0.2765, 0.809, 0.9481], ["N", 0.2174, 0.5978, 0.6962], ["O", 0.8849, 0.5196, 0.7126], ["O", 0.457, 0.9408, 0.8338], ["N", 0.431, 0.6709, 0.9102], ["Ga", 0.1069, 0.0131, 0.8521], ["Ga", 0.524, 0.8253, 0.938], ["Ga", 0.1961, 0.6875, 0.7833], ["Ga", 0.3429, 0.5103, 0.6893], ["O", 0.2045, 0.6857, 0.8644], ["Ga", 0.0482, 0.2287, 0.8926], ["O", 0.8683, 0.1807, 0.961], ["Ga", 0.908, 0.2543, 0.8327], ["O", 0.8328, 0.6318, 0.6148], ["O", 0.3299, 0.1761, 0.6176], ["Ga", 0.8378, 0.0138, 0.9453], ["N", 0.4578, 0.1874, 0.9145], ["O", 0.3291, 0.7629, 0.7543], ["N", 0.6842, 0.892, 0.8566], ["O", 0.1671, 0.3227, 0.6167], ["O", 0.802, 0.6298, 0.96], ["N", 0.1477, 0.407, 0.9131], ["O", 0.6513, 0.8475, 0.6181], ["O", 0.3094, 0.1598, 0.9642], ["N", 0.4908, 0.6872, 0.6741], ["Ga", 0.2213, 0.3283, 0.837], ["Ga", 0.6739, 0.5846, 0.6388], ["Ga", 0.6839, 0.2836, 0.7984], ["O", 0.4887, 0.1717, 0.8063], ["O", 0.5065, 0.04, 0.616], ["O", 0.9656, 0.4368, 0.8205], ["O", 0.7263, 0.1654, 0.8193], ["N", 0.7788, 0.7665, 0.6566], ["N", 0.1578, 0.7831, 0.8095], ["O", 0.9734, 0.9478, 0.6198], ["N", 0.4858, 0.4878, 0.9538], ["N", 0.427, 0.3027, 0.7549], ["Ga", 0.322, 0.5008, 0.9398], ["O", 0.3813, 0.3584, 0.8192], ["Ga", 0.6207, 0.9515, 0.8232], ["O", 0.379, 0.1053, 0.6669], ["N", 0.8, 0.8176, 0.7186], ["Ga", 0.4273, 0.9396, 0.7418], ["O", 0.5011, 0.5454, 0.8653], ["O", 0.7087, 0.6674, 0.8261], ["Ga", 0.895, 0.3995, 0.7438], ["O", 0.3103, 0.6578, 0.96], ["N", 0.4642, 0.9441, 0.9601], ["O", 0.547, 0.3126, 0.858], ["O", 0.9019, 0.0052, 0.7615], ["Ga", 0.7369, 0.0516, 0.8834], ["O", 0.639, 0.6224, 0.7665], ["N", 0.1867, 0.076, 0.7794], ["O", 0.9597, 0.3357, 0.7128], ["N", 0.9868, 0.9574, 0.8196], ["O", 0.3155, 0.8314, 0.6544], ["Ga", 0.5047, 0.0994, 0.6889], ["O", 0.3609, 0.0574, 0.7306]]}, "structure_after_r2scan": {"lattice_angstrom": [[9.567, 5.524, 0.0], [-9.567, 5.524, 0.0], [0.0, 0.0, 48.443]], "sites_fractional": [["Ga", 0.0066, 0.5038, 0.5779], ["Ga", 0.1717, 0.8398, 0.5768], ["Ga", 0.0006, 0.9945, 0.5812], ["Ga", 0.1679, 0.3322, 0.5784], ["Ga", 0.3339, 0.6668, 0.5783], ["Ga", 0.3363, 0.1712, 0.5799], ["Ga", 0.5033, 0.5038, 0.5813], ["Ga", 0.6672, 0.8374, 0.5799], ["Ga", 0.5021, 0.0032, 0.5785], ["Ga", 0.6757, 0.3333, 0.5793], ["Ga", 0.8346, 0.6634, 0.5769], ["Ga", 0.838, 0.1626, 0.5801], ["N", 0.1718, 0.6723, 0.5648], ["N", 0.338, 0.007, 0.5654], ["N", 0.1652, 0.1628, 0.5666], ["N", 0.336, 0.4995, 0.5661], ["N", 0.5009, 0.8355, 0.5659], ["N", 0.5071, 0.3379, 0.5675], ["N", 0.6678, 0.6693, 0.5667], ["N", 0.8371, 0.9972, 0.5664], ["N", 0.6722, 0.1656, 0.5657], ["N", 0.8373, 0.4992, 0.5647], ["N", 0.0009, 0.8324, 0.5656], ["N", 0.0015, 0.3321, 0.5657], ["Ga", 0.1674, 0.6673, 0.525], ["Ga", 0.3345, 0.0016, 0.5253], ["Ga", 0.1659, 0.1654, 0.5261], ["Ga", 0.3339, 0.4997, 0.5258], ["Ga", 0.5003, 0.8339, 0.5256], ["Ga", 0.5013, 0.3343, 0.5264], ["Ga", 0.666, 0.6669, 0.526], ["Ga", 0.8341, 0.9997, 0.5261], ["Ga", 0.6679, 0.1667, 0.5257], ["Ga", 0.8337, 0.4993, 0.525], ["Ga", 0.0, 0.8339, 0.5254], ["Ga", 0.9998, 0.3326, 0.5256], ["N", 0.0, 0.5, 0.5124], ["N", 0.1667, 0.8333, 0.5124], ["N", 0.0, 0.0, 0.5124], ["N", 0.1667, 0.3333, 0.5124], ["N", 0.3333, 0.6667, 0.5124], ["N", 0.3333, 0.1667, 0.5124], ["N", 0.5, 0.5, 0.5124], ["N", 0.6667, 0.8333, 0.5124], ["N", 0.5, 0.0, 0.5124], ["N", 0.6667, 0.3333, 0.5124], ["N", 0.8333, 0.6667, 0.5124], ["N", 0.8333, 0.1667, 0.5124], ["Ga", 0.0, 0.5, 0.472], ["Ga", 0.1667, 0.8333, 0.472], ["Ga", 0.0, 0.0, 0.472], ["Ga", 0.1667, 0.3333, 0.472], ["Ga", 0.3333, 0.6667, 0.472], ["Ga", 0.3333, 0.1667, 0.472], ["Ga", 0.5, 0.5, 0.472], ["Ga", 0.6667, 0.8333, 0.472], ["Ga", 0.5, 0.0, 0.472], ["Ga", 0.6667, 0.3333, 0.472], ["Ga", 0.8333, 0.6667, 0.472], ["Ga", 0.8333, 0.1667, 0.472], ["N", 0.1667, 0.6667, 0.4587], ["N", 0.3333, 1.0, 0.4587], ["N", 0.1667, 0.1667, 0.4587], ["N", 0.3333, 0.5, 0.4587], ["N", 0.5, 0.8333, 0.4587], ["N", 0.5, 0.3333, 0.4587], ["N", 0.6667, 0.6667, 0.4587], ["N", 0.8333, 1.0, 0.4587], ["N", 0.6667, 0.1667, 0.4587], ["N", 0.8333, 0.5, 0.4587], ["N", 0.0, 0.8333, 0.4587], ["N", 1.0, 0.3333, 0.4587], ["Ga", 0.1667, 0.6667, 0.4183], ["Ga", 0.3333, 1.0, 0.4183], ["Ga", 0.1667, 0.1667, 0.4183], ["Ga", 0.3333, 0.5, 0.4183], ["Ga", 0.5, 0.8333, 0.4183], ["Ga", 0.5, 0.3333, 0.4183], ["Ga", 0.6667, 0.6667, 0.4183], ["Ga", 0.8333, 1.0, 0.4183], ["Ga", 0.6667, 0.1667, 0.4183], ["Ga", 0.8333, 0.5, 0.4183], ["Ga", 0.0, 0.8333, 0.4183], ["Ga", 1.0, 0.3333, 0.4183], ["N", 0.0, 0.5, 0.4051], ["N", 0.1667, 0.8333, 0.4051], ["N", 0.0, 0.0, 0.4051], ["N", 0.1667, 0.3333, 0.4051], ["N", 0.3333, 0.6667, 0.4051], ["N", 0.3333, 0.1667, 0.4051], ["N", 0.5, 0.5, 0.4051], ["N", 0.6667, 0.8333, 0.4051], ["N", 0.5, 0.0, 0.4051], ["N", 0.6667, 0.3333, 0.4051], ["N", 0.8333, 0.6667, 0.4051], ["N", 0.8333, 0.1667, 0.4051], ["Ga", 0.0, 0.5, 0.3647], ["Ga", 0.1667, 0.8333, 0.3647], ["Ga", 0.0, 0.0, 0.3647], ["Ga", 0.1667, 0.3333, 0.3647], ["Ga", 0.3333, 0.6667, 0.3647], ["Ga", 0.3333, 0.1667, 0.3647], ["Ga", 0.5, 0.5, 0.3647], ["Ga", 0.6667, 0.8333, 0.3647], ["Ga", 0.5, 0.0, 0.3647], ["Ga", 0.6667, 0.3333, 0.3647], ["Ga", 0.8333, 0.6667, 0.3647], ["Ga", 0.8333, 0.1667, 0.3647], ["N", 0.1667, 0.6667, 0.3515], ["N", 0.3333, 1.0, 0.3515], ["N", 0.1667, 0.1667, 0.3515], ["N", 0.3333, 0.5, 0.3515], ["N", 0.5, 0.8333, 0.3515], ["N", 0.5, 0.3333, 0.3515], ["N", 0.6667, 0.6667, 0.3515], ["N", 0.8333, 1.0, 0.3515], ["N", 0.6667, 0.1667, 0.3515], ["N", 0.8333, 0.5, 0.3515], ["N", 0.0, 0.8333, 0.3515], ["N", 1.0, 0.3333, 0.3515], ["H", 0.3333, 1.0, 0.3305], ["H", 0.1667, 0.1667, 0.3305], ["H", 0.3333, 0.5, 0.3305], ["H", 0.5, 0.8333, 0.3305], ["H", 0.6667, 0.6667, 0.3305], ["H", 0.6667, 0.1667, 0.3305], ["H", 0.8333, 0.5, 0.3305], ["H", 0.0, 0.8333, 0.3305], ["H", 1.0, 0.3333, 0.3305], ["Ga", 0.9949, 0.4993, 0.9982], ["Ga", 0.1618, 0.8338, 0.0026], ["Ga", 0.9931, 0.9993, 0.0027], ["Ga", 0.167, 0.3347, 0.0016], ["Ga", 0.3283, 0.6642, 0.9999], ["Ga", 0.3292, 0.1648, 0.0027], ["Ga", 0.4968, 0.4986, 0.997], ["Ga", 0.6646, 0.833, 0.9987], ["Ga", 0.4969, 0.9938, 0.9982], ["Ga", 0.6618, 0.3309, 0.0006], ["Ga", 0.8294, 0.6626, 0.9992], ["Ga", 0.8372, 0.1725, 0.9996], ["N", 0.1627, 0.6656, 0.013], ["N", 0.3335, 0.9994, 0.0139], ["N", 0.1625, 0.1657, 0.0145], ["N", 0.3361, 0.5024, 0.0131], ["N", 0.4972, 0.8289, 0.0131], ["N", 0.4964, 0.3346, 0.0131], ["N", 0.6632, 0.6644, 0.0119], ["N", 0.8271, 0.001, 0.0135], ["N", 0.6643, 0.1638, 0.0119], ["N", 0.8291, 0.4981, 0.0133], ["N", 0.9927, 0.8302, 0.0138], ["N", 0.0004, 0.3365, 0.0138], ["Ga", 0.166, 0.6655, 0.0534], ["Ga", 0.3344, 1.0, 0.0539], ["Ga", 0.1661, 0.167, 0.0543], ["Ga", 0.3349, 0.501, 0.0533], ["Ga", 0.4998, 0.8327, 0.0531], ["Ga", 0.5001, 0.3348, 0.0535], ["Ga", 0.6658, 0.6661, 0.0526], ["Ga", 0.8315, 0.0001, 0.0536], ["Ga", 0.6662, 0.1657, 0.0528], ["Ga", 0.8334, 0.5001, 0.0533], ["Ga", 0.9982, 0.8321, 0.054], ["Ga", 0.9997, 0.334, 0.0535], ["N", 0.0, 0.5, 0.0668], ["N", 0.1667, 0.8333, 0.0668], ["N", 0.0, 0.0, 0.0668], ["N", 0.1667, 0.3333, 0.0668], ["N", 0.3333, 0.6667, 0.0668], ["N", 0.3333, 0.1667, 0.0668], ["N", 0.5, 0.5, 0.0668], ["N", 0.6667, 0.8333, 0.0668], ["N", 0.5, 0.0, 0.0668], ["N", 0.6667, 0.3333, 0.0668], ["N", 0.8333, 0.6667, 0.0668], ["N", 0.8333, 0.1667, 0.0668], ["Ga", 0.0, 0.5, 0.1072], ["Ga", 0.1667, 0.8333, 0.1072], ["Ga", 0.0, 0.0, 0.1072], ["Ga", 0.1667, 0.3333, 0.1072], ["Ga", 0.3333, 0.6667, 0.1072], ["Ga", 0.3333, 0.1667, 0.1072], ["Ga", 0.5, 0.5, 0.1072], ["Ga", 0.6667, 0.8333, 0.1072], ["Ga", 0.5, 0.0, 0.1072], ["Ga", 0.6667, 0.3333, 0.1072], ["Ga", 0.8333, 0.6667, 0.1072], ["Ga", 0.8333, 0.1667, 0.1072], ["N", 0.1667, 0.6667, 0.1204], ["N", 0.3333, 1.0, 0.1204], ["N", 0.1667, 0.1667, 0.1204], ["N", 0.3333, 0.5, 0.1204], ["N", 0.5, 0.8333, 0.1204], ["N", 0.5, 0.3333, 0.1204], ["N", 0.6667, 0.6667, 0.1204], ["N", 0.8333, 1.0, 0.1204], ["N", 0.6667, 0.1667, 0.1204], ["N", 0.8333, 0.5, 0.1204], ["N", 0.0, 0.8333, 0.1204], ["N", 1.0, 0.3333, 0.1204], ["Ga", 0.1667, 0.6667, 0.1608], ["Ga", 0.3333, 1.0, 0.1608], ["Ga", 0.1667, 0.1667, 0.1608], ["Ga", 0.3333, 0.5, 0.1608], ["Ga", 0.5, 0.8333, 0.1608], ["Ga", 0.5, 0.3333, 0.1608], ["Ga", 0.6667, 0.6667, 0.1608], ["Ga", 0.8333, 1.0, 0.1608], ["Ga", 0.6667, 0.1667, 0.1608], ["Ga", 0.8333, 0.5, 0.1608], ["Ga", 0.0, 0.8333, 0.1608], ["Ga", 1.0, 0.3333, 0.1608], ["N", 0.0, 0.5, 0.1741], ["N", 0.1667, 0.8333, 0.1741], ["N", 0.0, 0.0, 0.1741], ["N", 0.1667, 0.3333, 0.1741], ["N", 0.3333, 0.6667, 0.1741], ["N", 0.3333, 0.1667, 0.1741], ["N", 0.5, 0.5, 0.1741], ["N", 0.6667, 0.8333, 0.1741], ["N", 0.5, 0.0, 0.1741], ["N", 0.6667, 0.3333, 0.1741], ["N", 0.8333, 0.6667, 0.1741], ["N", 0.8333, 0.1667, 0.1741], ["Ga", 0.0, 0.5, 0.2144], ["Ga", 0.1667, 0.8333, 0.2144], ["Ga", 0.0, 0.0, 0.2144], ["Ga", 0.1667, 0.3333, 0.2144], ["Ga", 0.3333, 0.6667, 0.2144], ["Ga", 0.3333, 0.1667, 0.2144], ["Ga", 0.5, 0.5, 0.2144], ["Ga", 0.6667, 0.8333, 0.2144], ["Ga", 0.5, 0.0, 0.2144], ["Ga", 0.6667, 0.3333, 0.2144], ["Ga", 0.8333, 0.6667, 0.2144], ["Ga", 0.8333, 0.1667, 0.2144], ["N", 0.1667, 0.6667, 0.2277], ["N", 0.3333, 1.0, 0.2277], ["N", 0.1667, 0.1667, 0.2277], ["N", 0.3333, 0.5, 0.2277], ["N", 0.5, 0.8333, 0.2277], ["N", 0.5, 0.3333, 0.2277], ["N", 0.6667, 0.6667, 0.2277], ["N", 0.8333, 1.0, 0.2277], ["N", 0.6667, 0.1667, 0.2277], ["N", 0.8333, 0.5, 0.2277], ["N", 0.0, 0.8333, 0.2277], ["N", 1.0, 0.3333, 0.2277], ["H", 0.3333, 1.0, 0.2487], ["H", 0.1667, 0.1667, 0.2487], ["H", 0.3333, 0.5, 0.2487], ["H", 0.5, 0.8333, 0.2487], ["H", 0.6667, 0.6667, 0.2487], ["H", 0.6667, 0.1667, 0.2487], ["H", 0.8333, 0.5, 0.2487], ["H", 0.0, 0.8333, 0.2487], ["H", 1.0, 0.3333, 0.2487], ["O", 0.6953, 0.4518, 0.8129], ["O", 0.9108, 0.2279, 0.8694], ["N", 0.9275, 0.0904, 0.6758], ["O", 0.1556, 0.8504, 0.9644], ["Ga", 0.6774, 0.7288, 0.6915], ["O", 0.6426, 0.3316, 0.9624], ["N", 0.8466, 0.152, 0.6202], ["N", 0.9759, 0.4876, 0.9596], ["N", 0.2885, 0.0213, 0.8576], ["O", 0.1154, 0.1226, 0.7176], ["O", 0.7213, 0.333, 0.6165], ["Ga", 0.0632, 0.4047, 0.7885], ["Ga", 0.8251, 0.8521, 0.8407], ["N", 0.0842, 0.5317, 0.7594], ["O", 0.8864, 0.265, 0.7704], ["Ga", 0.8359, 0.9758, 0.6406], ["O", 0.2115, 0.4647, 0.8572], ["Ga", 0.0311, 0.1006, 0.7914], ["O", 0.7423, 0.7488, 0.9084], ["Ga", 0.0216, 0.5047, 0.6919], ["N", 0.9026, 0.0618, 0.9078], ["O", 0.7645, 0.4469, 0.9093], ["O", 0.5843, 0.0906, 0.7582], ["Ga", 0.2897, 0.0294, 0.8973], ["Ga", 0.9345, 0.9063, 0.9026], ["Ga", 0.2679, 0.5816, 0.8889], ["Ga", 0.4758, 0.3085, 0.9455], ["Ga", 0.7968, 0.8078, 0.7564], ["Ga", 0.8706, 0.491, 0.6372], ["Ga", 0.5561, 0.2399, 0.7457], ["O", 0.7754, 0.0751, 0.7232], ["N", 0.0694, 0.2651, 0.8109], ["Ga", 0.0777, 0.888, 0.7964], ["Ga", 0.5908, 0.7199, 0.883], ["O", 0.3338, 0.8967, 0.913], ["O", 0.183, 0.8594, 0.6152], ["Ga", 0.2401, 0.5921, 0.7356], ["Ga", 0.9061, 0.0145, 0.7169], ["N", 0.1237, 0.9933, 0.9131], ["O", 0.6691, 0.1342, 0.6694], ["Ga", 0.174, 0.6949, 0.6325], ["Ga", 0.7125, 0.4606, 0.6981], ["O", 0.3325, 0.6734, 0.6165], ["O", 0.3665, 0.5261, 0.7295], ["O", 0.6022, 0.5366, 0.7076], ["O", 0.7209, 0.477, 0.6602], ["O", 0.6259, 0.1431, 0.8746], ["Ga", 0.5114, 0.0587, 0.9275], ["O", 0.9312, 0.3786, 0.6621], ["Ga", 0.275, 0.8562, 0.842], ["O", 0.6154, 0.2732, 0.709], ["Ga", 0.755, 0.614, 0.7947], ["O", 0.9907, 0.9999, 0.9647], ["Ga", 0.8329, 0.1895, 0.6909], ["Ga", 0.5103, 0.4978, 0.7431], ["Ga", 0.331, 0.3364, 0.6348], ["N", 0.4952, 0.5174, 0.6218], ["O", 0.1821, 0.3647, 0.9643], ["Ga", 0.121, 0.1965, 0.683], ["O", 0.9116, 0.7563, 0.7769], ["O", 0.9551, 0.8623, 0.8675], ["Ga", 0.8153, 0.475, 0.945], ["O", 0.157, 0.1973, 0.8653], ["Ga", 0.3739, 0.2367, 0.7931], ["Ga", 0.6286, 0.3014, 0.891], ["Ga", 0.3771, 0.7775, 0.6836], ["O", 0.6377, 0.0019, 0.917], ["O", 0.7297, 0.3751, 0.7625], ["Ga", 0.0329, 0.3677, 0.9462], ["Ga", 0.6751, 0.6678, 0.9435], ["Ga", 0.4937, 0.1314, 0.8454], ["N", 0.2805, 0.3472, 0.6712], ["Ga", 0.5717, 0.477, 0.8404], ["O", 0.2415, 0.5781, 0.8043], ["O", 0.0141, 0.6756, 0.6552], ["N", 0.6837, 0.8366, 0.9589], ["Ga", 0.3416, 0.0082, 0.6359], ["Ga", 0.4908, 0.6924, 0.6343], ["Ga", 0.2541, 0.1381, 0.7422], ["Ga", 0.6834, 0.1606, 0.6318], ["N", 0.0323, 0.5127, 0.6164], ["O", 0.6786, 0.9347, 0.7894], ["Ga", 0.1461, 0.5637, 0.8366], ["Ga", 0.9482, 0.7899, 0.6408], ["O", 0.4741, 0.9337, 0.705], ["Ga", 0.1507, 0.012, 0.9498], ["Ga", 0.7568, 0.0771, 0.7627], ["Ga", 0.0083, 0.3353, 0.63], ["Ga", 0.2836, 0.8143, 0.9479], ["N", 0.2191, 0.6016, 0.6964], ["O", 0.8879, 0.5242, 0.7127], ["O", 0.4645, 0.9479, 0.8339], ["N", 0.4403, 0.6782, 0.9107], ["Ga", 0.1147, 0.0201, 0.8521], ["Ga", 0.5335, 0.833, 0.9381], ["Ga", 0.1993, 0.695, 0.7836], ["Ga", 0.3444, 0.5151, 0.6898], ["O", 0.2163, 0.6945, 0.8644], ["Ga", 0.0561, 0.2361, 0.8926], ["O", 0.8756, 0.1844, 0.9613], ["Ga", 0.9138, 0.261, 0.8329], ["O", 0.8307, 0.6348, 0.6151], ["O", 0.3282, 0.1786, 0.618], ["Ga", 0.8445, 0.0183, 0.9452], ["N", 0.4656, 0.1935, 0.9147], ["O", 0.3309, 0.7695, 0.7543], ["N", 0.6927, 0.8999, 0.8573], ["O", 0.166, 0.3263, 0.6172], ["O", 0.8071, 0.6336, 0.9605], ["N", 0.156, 0.4152, 0.9132], ["O", 0.6501, 0.8484, 0.6182], ["O", 0.3163, 0.1647, 0.9644], ["N", 0.4919, 0.6914, 0.6743], ["Ga", 0.2262, 0.3333, 0.8369], ["Ga", 0.673, 0.5888, 0.6393], ["Ga", 0.6909, 0.2934, 0.799], ["O", 0.496, 0.181, 0.8064], ["O", 0.5064, 0.0417, 0.6163], ["O", 0.9724, 0.4442, 0.8213], ["O", 0.7321, 0.1735, 0.8198], ["N", 0.7792, 0.7717, 0.657], ["N", 0.1624, 0.7919, 0.8098], ["O", 0.9724, 0.9507, 0.6199], ["N", 0.4923, 0.4938, 0.9544], ["N", 0.4311, 0.3096, 0.7552], ["Ga", 0.3287, 0.5069, 0.9399], ["O", 0.3882, 0.3657, 0.8197], ["Ga", 0.6283, 0.9587, 0.8237], ["O", 0.3796, 0.1085, 0.6671], ["N", 0.8024, 0.8232, 0.7189], ["Ga", 0.431, 0.9459, 0.7417], ["O", 0.512, 0.5511, 0.8669], ["O", 0.7119, 0.6763, 0.8264], ["Ga", 0.8985, 0.4043, 0.7443], ["O", 0.3128, 0.6611, 0.9604], ["N", 0.471, 0.9488, 0.9602], ["O", 0.5554, 0.3193, 0.8582], ["O", 0.9064, 0.0131, 0.7615], ["Ga", 0.7456, 0.0591, 0.8837], ["O", 0.642, 0.6292, 0.7669], ["N", 0.1922, 0.0838, 0.7795], ["O", 0.9621, 0.339, 0.7132], ["N", 0.9936, 0.9671, 0.8199], ["O", 0.3136, 0.8336, 0.6547], ["Ga", 0.5054, 0.1055, 0.6896], ["O", 0.3644, 0.0637, 0.7305]]}, "definitions": "The barrier for holes is the channel's valence edge less the insulator's, and that for electrons is the insulator's conduction edge less the channel's. By our own rule, the glass's valence edge passes over one filled level for every 20 anions, which in oxides usually puts it 0.2 to 0.7 eV under the highest, and with nitrogen can put it further. Its conduction edge passes over up to as many empty levels that are spread over fewer than ten atoms.", "run_times": ["r²SCAN and HSE06 on the channel's crystal (4 atoms): 11 s on 16 vCPUs (Intel Xeon).", "melt, quench and vibrations of the glass with PET-MAD, 6 runs (129 atoms): 2,944 to 3,300 s each on 4 vCPUs (AMD EPYC).", "r²SCAN relaxation of the glass in the DFT code, 6 runs (129 atoms): 248 to 1,184 s each on 16 vCPUs (Intel Xeon).", "levels of the glass in the DFT code, once with HSE06 and twice with dielectric-dependent PBE0, 6 runs (129 atoms): 490 to 1,210 s each on 16 vCPUs (AMD EPYC, Intel Xeon).", "melt and quench of the insulator on the channel with PET-MAD, 10 runs (314 atoms): 1,257 to 2,028 s each on 16 vCPUs (AMD EPYC, Intel Xeon).", "r²SCAN relaxation of the stack in the DFT code, 10 runs (404 atoms): 375 to 792 s each on 16 vCPUs (AMD EPYC, Intel Xeon)."]}